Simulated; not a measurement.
{"formula": "KNa4F5", "space_group": "C2/m", "property": "spin–orbit splittings at the band edges", "method": {"name": "r²SCAN with spin–orbit coupling", "program": "dft", "known_error": "In our tests on 11 semiconductors with no atom heavier than tellurium, r²SCAN's split-off energies were typically 5% under the measured ones (in Carrier and Wei, arXiv:cond-mat/0403409), while its gaps are usually too narrow, and its spin splittings have had only one test against measurement (Sakano et al., arXiv:1205.3005)."}, "notes": ["The bands, and so the gap, were made self-consistent with spin–orbit coupling, with no atom moved.", "The crystal has an inversion, which with time reversal keeps every level twofold, so no band's spins are split.", "The remaining notes are on the crystal's structure and ground state.", "The gap of a halide in r²SCAN is typically 25 to 35% too narrow, by our tests."], "caution": "Some of these results are doubtful; see the notes after them.", "values": {"r²SCAN_gap_without_the_coupling_eV": 7.06, "r²SCAN_gap_with_the_coupling_eV": 7.04, "valence_top_at": "Γ", "conduction_bottom_at": "Γ", "valence_spin_splitting_meV": 0, "valence_spin_splitting_coefficient_α_eV_Å": 0, "conduction_spin_splitting_meV": 0, "conduction_spin_splitting_coefficient_α_eV_Å": 0}, "structure": {"cell": {"a": 11.136, "b": 3.339, "c": 8.311, "beta": 119.29}, "sites": [["K", "2a", 0, 0, 0], ["Na", "4i", 0.1983, 0, 0.7886], ["Na", "4i", 0.4014, 0, 0.5941], ["F", "2c", 0, 0, 0.5], ["F", "4i", 0.2071, 0, 0.3173], ["F", "4i", 0.3894, 0, 0.1187]], "relaxed_in": "r²SCAN", "starting_structure": "a calculated one from the Alexandria database"}, "ground_state": {"method": "r²SCAN", "program": "dft", "energy_above_hull_meV_per_atom": 34, "magnetic_order": "none"}, "notes_on_the_results": {"notes": ["Without the coupling, the valence edge at Γ has three levels within 16 meV. With it, the second pair of levels there lies 8.3 meV lower than the first, and the third 65 meV lower. The closest fit to one threefold level has a split-off energy of 59 meV. That doesn't count as a value, since without the coupling another level lies only 160 meV beyond them, and may be among those pairs.", "Without the coupling, the conduction edge isn't a threefold level that lies clear of the other bands, so it gets no split-off energy."]}, "run_times": {"this_property": ["r²SCAN+SOC single point with band energies (10 atoms, 81 k-points, with a search for the band edges over many further k-points): 9 s on 16 vCPUs (Intel Xeon)."]}}